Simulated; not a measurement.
{"formula": "NbIrZn2", "space_group": "F-43m", "property": "relaxed structure and formation energy", "method": {"name": "r²SCAN", "program": "dft", "known_error": "On alloys and other crystals with few anions or none in our tests, it missed measured formation enthalpies by 0.05 eV per atom and volumes by 1.5% on average. Its competing phases and elements may have used any of our builds. Put on one zero, their energies agreed within 0.13 meV per atom in nine of ten, but about one magnetic run in fifty ended in another state."}, "notes": ["A learned potential took the relaxation's first steps, and DFT finished it. No distortion of lower symmetry was looked for, except any that an order of spins or orbitals brings, so the crystal may be unstable against one.", "The values with spin–orbit coupling rest on a further run, with no atom moved. All the others leave it out.", "The hull is built from a list of measured and predicted phases of these elements, in the same method. Most of those were relaxed by a learned potential and then loosely by DFT, which in a few left the potential's cell as it was.", "In our tests the cohesive energies of 22 transition metals missed by 0.4 eV per atom on average, and a compound carries its elements' errors in proportion.", "A label such as Zn1 counts that element's sites, in the structure's order.", "The formation energy is relative to bcc Nb, fcc Ir and hcp Zn.", "Our list of phases has no other structure of this formula, so none was compared.", "In an intermetallic compound, boride, carbide or silicide of a transition metal, the gap in r²SCAN can be too wide as well as too narrow."], "caution": "Some of these results are doubtful; see the notes after them.", "values": {"formation_energy_eV_per_atom": -0.363, "energy_above_hull_meV_per_atom": 21, "cohesive_energy_eV_per_atom": 4.49, "band_gap_eV": 0.29, "gap_is_direct": false, "least_direct_gap_eV": 1.2, "density_g_per_cm3": 11.66, "volume_Å3_per_atom": 14.81, "magnetic_order": "none", "formation_energy_with_spin_orbit_eV_per_atom": -0.358, "band_gap_with_spin_orbit_eV": 0.27, "least_direct_gap_with_spin_orbit_eV": 1.16, "dimensions_of_bonding": 3, "is_polar": false, "nearest_neighbours_Å": {"Ir–Zn": 2.68, "Nb–Ir": 2.68, "Nb–Zn": 2.68}, "neighbours": {"Nb": "4 Ir at 2.68 Å and 10 Zn (4 at 2.68 and 6 at 3.09 Å)", "Ir": "4 Nb at 2.68 Å and 10 Zn (4 at 2.68 and 6 at 3.09 Å)", "Zn1": "4 Ir at 2.68 Å, 4 Zn at 2.68 Å and 6 Nb at 3.09 Å", "Zn2": "4 Nb at 2.68 Å, 4 Zn at 2.68 Å and 6 Ir at 3.09 Å"}, "lowest_mixture_of_other_formulas": [{"formula": "NbIrZn", "space_group": "P-62m", "share_of_atoms": 0.65, "formation_energy_eV_per_atom": -0.475, "structure_is_from": "Alexandria"}, {"formula": "Ir2Zn11", "space_group": "I-43m", "share_of_atoms": 0.217, "formation_energy_eV_per_atom": -0.225, "structure_is_from": "the Materials Project"}, {"formula": "NbZn3", "space_group": "Pm-3m", "share_of_atoms": 0.133, "formation_energy_eV_per_atom": -0.203, "structure_is_from": "the Materials Project"}], "energy_above_that_mixture_meV_per_atom": 21}, "structure": {"cell": {"a": 6.189}, "sites": [["Nb", "4a", 0, 0, 0], ["Ir", "4c", 0.25, 0.25, 0.25], ["Zn", "4b", 0.5, 0.5, 0.5], ["Zn", "4d", 0.75, 0.75, 0.75]], "relaxed_in": "r²SCAN", "before_relaxation": {"source": "a calculated one from the Open Quantum Materials Database", "space_group": "F-43m", "cell": {"a": 6.239}, "sites": [["Nb", "4a", 0, 0, 0], ["Ir", "4c", 0.25, 0.25, 0.25], ["Zn", "4b", 0.5, 0.5, 0.5], ["Zn", "4d", 0.75, 0.75, 0.75]]}}, "notes_on_the_results": {"notes": ["With a gap as narrow as this crystal's, r²SCAN can put the wrong valley lowest, as it does in Ge.", "No moments survive from a start with parallel spins.", "The band gap is indirect, from L to X. The least direct gap lies at a point near k = (1, 0.13, 0.13). Here k is in the reciprocal axes of the conventional cell."]}, "run_times": {"relaxation_and_ground_state": ["The learned potential PET-MAD, first guess at the structure, which DFT may not use (4 atoms): 15 s on 4 vCPUs (AMD EPYC).", "r²SCAN single point, 4 runs (4 atoms): from 5 s (9×9×9 k-mesh) to 7 s (864 k-points) on 4 vCPUs (AMD EPYC), summing to 23 s.", "r²SCAN relaxation (4 atoms, 7×7×7 k-mesh, 4 steps): 6 s on 4 vCPUs (AMD EPYC).", "r²SCAN single point with band energies, 3 runs (4 atoms, 7×7×7 k-mesh): from 5 s (bands at 13 k-points) to 8 s (bands at 74 k-points) on 4 vCPUs (AMD EPYC), summing to 18 s.", "r²SCAN+SOC single point with band energies (4 atoms, 6×6×6 k-mesh, bands at 10 k-points): 8 s on 4 vCPUs (AMD EPYC).", "Together these used 4.7 vCPU-minutes."]}}